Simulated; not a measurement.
{"formula": "Fe5Si", "space_group": "Cmmm", "property": "relaxed structure and formation energy", "method": {"name": "r²SCAN", "program": "dft", "known_error": "On magnetic metals in our tests, it missed measured formation enthalpies by 0.08 eV per atom and volumes by 2% on average. Its competing phases and elements may have used any of our builds. Put on one zero, their energies agreed within 0.13 meV per atom in nine of ten, but about one magnetic run in fifty ended in another state."}, "notes": ["A learned potential took the relaxation's first steps, and DFT finished it. No distortion of lower symmetry was looked for, except any that an order of spins or orbitals brings, so the crystal may be unstable against one.", "The hull is built from a list of measured and predicted phases of these elements, in the same method. Most of those were relaxed by a learned potential and then loosely by DFT, which in a few left the potential's cell as it was.", "In our tests the cohesive energies of 22 transition metals missed by 0.4 eV per atom on average, and a compound carries its elements' errors in proportion.", "The states at the Fermi level are averaged over about 0.1 eV.", "A label such as Fe1 counts that element's sites, in the structure's order.", "The formation energy is relative to ferromagnetic bcc Fe and diamond Si.", "r²SCAN puts the magnetic metals Cr, Fe and Co too low in energy beside many of their compounds, so one that has been made can seem unstable, most of all where that element is among its competing phases. In our tests, the formation energies of CoSb, Co₂P, Zr₂Co, HfCo₂, FeGe, FeSi and Cr₃Si lay about 0.1 to 0.2 eV per atom above measured ones, but those of Pt's alloys with Cr or Fe (CrPt₃, FePt, FePt₃ and Fe₃Pt) lay about as far below.", "r²SCAN can give a metal moments that are too large, or that the real one lacks, and can choose the wrong order."], "caution": "Some of these results are doubtful; see the notes after them.", "structure": {"cell": {"a": 3.024, "b": 11.696, "c": 3.921}, "sites": [["Fe", "2a", 0, 0, 0], ["Fe", "4i", 0, 0.3359, 0], ["Fe", "4j", 0, 0.1657, 0.5], ["Si", "2c", 0.5, 0, 0.5]], "relaxed_in": "r²SCAN", "before_relaxation": {"source": "a calculated one from the Alexandria database", "space_group": "Cmmm", "cell": {"a": 2.821, "b": 11.98, "c": 3.956}, "sites": [["Fe", "2a", 0, 0, 0], ["Fe", "4i", 0, 0.3345, 0], ["Fe", "4j", 0, 0.1666, 0.5], ["Si", "2c", 0.5, 0, 0.5]]}}, "values": {"formation_energy_eV_per_atom": -0.122, "energy_above_hull_meV_per_atom": 35, "cohesive_energy_eV_per_atom": 4.79, "band_gap_eV": 0.0, "states_at_fermi_level_per_eV_per_atom": 0.63, "unenhanced_sommerfeld_coefficient_mJ_per_K2_per_mol_of_atoms": 1.49, "density_g_per_cm3": 7.36, "volume_Å3_per_atom": 11.55, "magnetic_order": "ferromagnetic", "kind_of_order_is_decided_in_this_method": true, "net_moment_μB_per_formula_unit": 12.51, "dimensions_of_bonding": 3, "is_polar": false, "nearest_neighbours_Å": {"Fe–Fe": 2.44, "Fe–Si": 2.46}, "neighbours": {"Fe1": "8 Fe (4 at 2.44 and 4 at 2.76 Å) and 4 Si at 2.48 Å", "Fe2": "10 Fe at 2.44 to 2.79 Å and 2 Si at 2.74 Å", "Fe3": "2 Si at 2.46 Å and 10 Fe (6 at 2.48, 2 at 2.76 and 2 at 2.79 Å)", "Si": "12 Fe (4 at 2.46, 4 at 2.48 and 4 at 2.74 Å)"}, "shortest_distances_of_other_pairs_Å": {"Si–Si": 3.02}, "lowest_mixture_of_other_formulas": [{"formula": "Fe13Si2", "space_group": "C2/m", "share_of_atoms": 0.714, "formation_energy_eV_per_atom": -0.133, "structure_is_by_analogy": true}, {"formula": "Fe3Si", "space_group": "Pm-3n", "share_of_atoms": 0.286, "formation_energy_eV_per_atom": -0.217, "structure_is_from": "our own calculations"}], "energy_above_that_mixture_meV_per_atom": 35}, "notes_on_the_results": {"notes": ["In a separate calculation of its elastic constants at 0 K, a strain lowered the structure's energy, so it came out mechanically unstable. These values are for it undistorted.", "Another structure of this formula, one from Alexandria in space group P-3m1, lies 34 meV per atom below the crystal. That structure has a formation energy of −0.156 eV per atom and 11.4 Å³ per atom, and is listed with 6 atoms in its primitive cell. On its own mesh of k-points, that structure's gap is zero in r²SCAN.", "The Fe₃Si in the mixture lies 15 meV per atom below a measured form, which is in space group Fm-3m (COD 9015475)."]}, "run_times": {"relaxation_and_ground_state": ["The learned potential PET-OMat, first guess at the structure, which DFT may not use (6 atoms): 9 s on 4 vCPUs (Intel Xeon).", "r²SCAN single point, 13 runs (6 atoms): from 7 s (162 k-points, spin-polarised) to 33 s (1,280 k-points, spin-polarised) on 4 vCPUs (AMD EPYC), summing to 4.0 min.", "r²SCAN single point, 21 runs (spin-polarised): from 8 s (12 atoms, 320 k-points, light settings) to 23 s (12 atoms, 800 k-points) on 16 vCPUs (AMD EPYC), summing to 4.3 min.", "r²SCAN relaxation, 5 runs (spin-polarised): from 13 s (6 atoms, 576 k-points, 7 steps) to 23 s (12 atoms, 288 k-points, 7 steps) on 16 vCPUs (AMD EPYC), summing to 85 s.", "r²SCAN single point, 2 runs (6 atoms, 640 k-points, spin-polarised, light settings): 4.9 to 5.8 min each on 4 vCPUs (AMD EPYC).", "r²SCAN single point (12 atoms, 320 k-points, spin-polarised, light settings): 2.3 min on 16 vCPUs (AMD EPYC).", "r²SCAN single point with band energies (6 atoms, 1,536 k-points, bands at 561 k-points, spin-polarised): 20 s on 16 vCPUs (AMD EPYC).", "Together these used 3.2 vCPU-hours."]}}